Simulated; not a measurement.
{"formula": "Ba5Bi2Sb", "space_group": "Pbam", "property": "electric field gradients and quadrupole couplings", "method": {"name": "r²SCAN+rVV10", "program": "dft", "known_error": "In our tests on 74 crystals, none a known magnet or with a U, 83 quadrupole couplings lay typically 10% from the measured ones, but small ones can be far off, and in four salts with nearly degenerate d orbitals Fe's Mössbauer splittings were mostly 1.6 to 3 times too large."}, "notes": ["The gradients are for atoms at rest. Vzz is the tensor's principal value of largest size. A coupling is the size of eQVzz/h, for the isotope's tabulated quadrupole moment Q (Stone, IAEA, INDC(NDS)-0833, 2021, and for Bi arXiv:2503.19488). A site's number counts its element's sites in the structure's order. The gradients are calculated with harder PAW data than usual, which can change the gradients at elements other than Bi by about a tenth.", "Spin–orbit coupling is left out, which can move the gradients at and beside Bi and Sb. In our tests it moved some heavy elements' by next to nothing, and Bi's in Bi₂Se₃ by over half.", "The gradients are those of the magnetic state, whose order, uneven filling of the orbitals or slight distortion can give a site a gradient or an asymmetry that the structure's symmetry forbids. Where it makes a site's atoms differ, the largest is given. An NQR line leaves out the hyperfine field of that order, which would split it."], "caution": "Some of these results are doubtful; see the notes after them.", "values": {"sites": {"Ba1": {"Vzz_1e21_V_per_m2": 18.8, "asymmetry": 0.15, "isotope": "137Ba", "quadrupole_coupling_size_MHz": 107, "highest_NQR_line_MHz": 53.8}, "Ba2": {"Vzz_1e21_V_per_m2": 3.84, "asymmetry": 0.19, "isotope": "137Ba", "quadrupole_coupling_size_MHz": 21.9, "highest_NQR_line_MHz": 11.0}, "Ba3": {"Vzz_1e21_V_per_m2": -5.4, "asymmetry": 0.63, "isotope": "137Ba", "quadrupole_coupling_size_MHz": 30.8, "highest_NQR_line_MHz": 16.4}, "Bi": {"Vzz_1e21_V_per_m2": 10.0, "asymmetry": 0.03, "Vzz_axis": "at 68° to its shortest bond (to Ba)", "isotope": "209Bi", "quadrupole_coupling_size_MHz": 102, "highest_NQR_line_MHz": 17.0}, "Sb": {"Vzz_1e21_V_per_m2": 13.9, "asymmetry": 0.34, "isotope": "121Sb", "quadrupole_coupling_size_MHz": 182, "highest_NQR_line_MHz": 53.4}}}, "structure": {"cell": {"a": 9.318, "b": 14.263, "c": 5.289}, "sites": [["Ba", "2a", 0, 0, 0], ["Ba", "4g", 0.1569, 0.2868, 0], ["Ba", "4h", 0.1981, 0.5804, 0.5], ["Bi", "4h", 0.0726, 0.8299, 0.5], ["Sb", "2c", 0, 0.5, 0]], "relaxed_in": "r²SCAN+rVV10", "starting_structure": "a calculated one from the Alexandria database"}, "ground_state": {"method": "r²SCAN+rVV10", "program": "dft", "energy_above_hull_meV_per_atom": 31, "magnetic_order": "ferromagnetic", "kind_of_order_is_decided_in_this_method": false}, "notes_on_the_results": {"notes": ["Among the atoms of Bi, Vzz lies along 2 different directions.", "By Löwdin's projections, Bi's p orbital along the axis of Vzz holds 1.32 electrons, and the two across it 1.32 each on average. These counts move charge from anions to cations, so they compare only between sites with like neighbours, and to about 0.03 electron. In our tests an imbalance of under 0.2 electron followed the gradient poorly.", "At Ba1, Ba2, Ba3 and Sb, a coarser mesh of k-points may change the gradient by up to a quarter, or by 0.04 × 10²¹ V/m² where it is small.", "The remaining notes are on the crystal's structure and ground state.", "Another structure of this formula, one built by analogy with a form of Ba₅Bi₂As, in space group Pnma, lies 24 meV per atom below the crystal.", "The magnetic order is undecided, since a rougher run with opposed spins, which are slight within the atomic spheres, ended near or below parallel spins and wasn't followed up. DFT often gives a metal weak moments that the real one lacks, so this one's may not be real."]}, "run_times": {"this_property": ["r²SCAN+rVV10 single point with electric field gradients, 2 runs (16 atoms, spin-polarised, 800 eV cutoff): 3.5 min (144 k-points) and 6.2 min (270 k-points) on 16 vCPUs (AMD EPYC).", "r²SCAN+rVV10 single point (16 atoms, 144 k-points, spin-polarised): 2.0 min on 16 vCPUs (AMD EPYC).", "Together these used 3.1 vCPU-hours."]}}